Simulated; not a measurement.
{"formula": "SrSnVO5", "space_group": "C2/c", "property": "infrared spectrum", "method": {"name": "r²SCAN+U (U = 1 eV on V), from the harmonic vibrations at Γ and the Born charges, with those charges from Berry phases, and with the electronic permittivity in HSE06", "program": "dft", "known_error": "In our tests of r²SCAN on 200 measured infrared and Raman lines of 41 crystals, half of the frequencies were within 1.6% and nine in ten within 7%, soft ones worst, but no intensity was compared with a measurement; none of those tests was on a magnet."}, "notes": ["In our tests HSE06's electronic permittivity was 5% below the measured one in MnO, and 7 to 25% below PBEsol+U's in four oxides.", "By symmetry, the optical modes are 9Ag + 12Bg, seen in Raman spectra alone; and 11Au + 13Bu, seen in infrared spectra alone.", "Only a few kinds of bond are examined in naming a mode's motion, so it may also stretch others.", "The lines are at their harmonic, transverse frequencies. Stability away from Γ wasn't calculated. Intensities are areas, averaged over directions and for a mole of the formula as it's written. A relative one has the largest as 100, and is null where symmetry forbids the line. Brackets give the direction of the field that is absorbed. Only the main shares of the kinetic energy are given.", "The values leave out spin–orbit coupling.", "The remaining notes are on the crystal's structure and ground state.", "r²SCAN+U can choose the wrong magnetic order, or give one to a crystal that really has none.", "A U can give moments to a compound with one d electron that really has none, as it does the metal SrVO₃, and VO₂, whose ions really pair."], "caution": "Some of these results are doubtful; see the notes after them.", "values": {"infrared_active_lines": 24, "strongest_line_cm-1": 705, "its_intensity_km_per_mol": 1367, "total_intensity_km_per_mol": 7193, "highest_polar_longitudinal_frequency_cm-1": 841, "lines": [{"frequency_cm-1": 51, "symmetry": "Bg", "relative_intensity": null, "raman_active": true, "kinetic_energy": "Sr 89%"}, {"frequency_cm-1": 62, "symmetry": "Bu (⊥ b)", "relative_intensity": 6, "raman_active": false, "kinetic_energy": "Sr 68%, Sn 21%"}, {"frequency_cm-1": 84, "symmetry": "Bg", "relative_intensity": null, "raman_active": true, "kinetic_energy": "O 73%, V 24%"}, {"frequency_cm-1": 118, "symmetry": "Bu (⊥ b)", "relative_intensity": 4, "raman_active": false, "kinetic_energy": "Sn 57%, O 20%"}, {"frequency_cm-1": 128, "symmetry": "Ag", "relative_intensity": null, "raman_active": true, "kinetic_energy": "Sr 58%, O 27%"}, {"frequency_cm-1": 131, "symmetry": "Au (∥ b)", "relative_intensity": 0, "raman_active": false, "kinetic_energy": "Sn 66%, O 19%"}, {"frequency_cm-1": 137, "symmetry": "Bg", "relative_intensity": null, "raman_active": true, "kinetic_energy": "Sr 75%"}, {"frequency_cm-1": 158, "symmetry": "Bu (⊥ b)", "relative_intensity": 10, "raman_active": false, "kinetic_energy": "Sr 45%, O 30%, Sn 20%"}, {"frequency_cm-1": 191, "symmetry": "Bg", "relative_intensity": null, "raman_active": true, "kinetic_energy": "O 76%, Sr 20%"}, {"frequency_cm-1": 193, "symmetry": "Au (∥ b)", "relative_intensity": 2, "raman_active": false, "kinetic_energy": "Sr 48%, Sn 37%"}, {"frequency_cm-1": 196, "symmetry": "Bu (⊥ b)", "relative_intensity": 18, "raman_active": false, "kinetic_energy": "O 41%, Sn 35%, V 22%"}, {"frequency_cm-1": 207, "symmetry": "Bu (⊥ b)", "relative_intensity": 8, "raman_active": false, "kinetic_energy": "O 62%, V 18%"}, {"frequency_cm-1": 209, "symmetry": "Ag", "relative_intensity": null, "raman_active": true, "kinetic_energy": "O 42%, Sr 39%, V 20%"}, {"frequency_cm-1": 214, "symmetry": "Bg", "relative_intensity": null, "raman_active": true, "kinetic_energy": "V 52%, O 37%"}, {"frequency_cm-1": 226, "symmetry": "Bu (⊥ b)", "relative_intensity": 26, "raman_active": false, "kinetic_energy": "O 38%, Sn 38%, V 23%"}, {"frequency_cm-1": 244, "symmetry": "Au (∥ b)", "relative_intensity": 19, "raman_active": false, "kinetic_energy": "O 73%, Sn 26%"}, {"frequency_cm-1": 246, "symmetry": "Bu (⊥ b)", "relative_intensity": 4, "raman_active": false, "kinetic_energy": "O 71%, Sn 23%"}, {"frequency_cm-1": 259, "symmetry": "Au (∥ b)", "relative_intensity": 22, "raman_active": false, "kinetic_energy": "Sn 60%, O 26%"}, {"frequency_cm-1": 262, "symmetry": "Bg", "relative_intensity": null, "raman_active": true, "kinetic_energy": "O 71%, V 29%"}, {"frequency_cm-1": 271, "symmetry": "Ag", "relative_intensity": null, "raman_active": true, "kinetic_energy": "O 83%, V 16%"}, {"frequency_cm-1": 273, "symmetry": "Au (∥ b)", "relative_intensity": 0, "raman_active": false, "kinetic_energy": "O 50%, Sn 26%, V 22%"}, {"frequency_cm-1": 293, "symmetry": "Bu (⊥ b)", "relative_intensity": 27, "raman_active": false, "kinetic_energy": "O 88%"}, {"frequency_cm-1": 322, "symmetry": "Bg", "relative_intensity": null, "raman_active": true, "kinetic_energy": "O 97%"}, {"frequency_cm-1": 329, "symmetry": "Ag", "relative_intensity": null, "raman_active": true, "kinetic_energy": "O 98%"}, {"frequency_cm-1": 371, "symmetry": "Bu (⊥ b)", "relative_intensity": 9, "raman_active": false, "kinetic_energy": "O 79%"}, {"frequency_cm-1": 373, "symmetry": "Au (∥ b)", "relative_intensity": 13, "raman_active": false, "kinetic_energy": "O 84%"}, {"frequency_cm-1": 379, "symmetry": "Au (∥ b)", "relative_intensity": 0, "raman_active": false, "kinetic_energy": "O 82%"}, {"frequency_cm-1": 388, "symmetry": "Ag", "relative_intensity": null, "raman_active": true, "kinetic_energy": "O 91%"}, {"frequency_cm-1": 391, "symmetry": "Bg", "relative_intensity": null, "raman_active": true, "kinetic_energy": "O 89%"}, {"frequency_cm-1": 407, "symmetry": "Ag", "relative_intensity": null, "raman_active": true, "kinetic_energy": "O 95%"}, {"frequency_cm-1": 412, "symmetry": "Au (∥ b)", "relative_intensity": 10, "raman_active": false, "kinetic_energy": "O 81%"}, {"frequency_cm-1": 422, "symmetry": "Bu (⊥ b)", "relative_intensity": 15, "raman_active": false, "kinetic_energy": "O 68%, V 22%"}, {"frequency_cm-1": 426, "symmetry": "Bg", "relative_intensity": null, "raman_active": true, "kinetic_energy": "O 90%"}, {"frequency_cm-1": 481, "symmetry": "Ag", "relative_intensity": null, "raman_active": true, "kinetic_energy": "O 95%"}, {"frequency_cm-1": 485, "symmetry": "Au (∥ b)", "relative_intensity": 33, "raman_active": false, "kinetic_energy": "O 79%, Sn 17%"}, {"frequency_cm-1": 581, "symmetry": "Bg", "relative_intensity": null, "raman_active": true, "kinetic_energy": "O 78%, V 22%", "motion": "stretches V–O"}, {"frequency_cm-1": 601, "symmetry": "Bu (⊥ b)", "relative_intensity": 91, "raman_active": false, "kinetic_energy": "O 79%, V 20%", "motion": "stretches V–O"}, {"frequency_cm-1": 639, "symmetry": "Bg", "relative_intensity": null, "raman_active": true, "kinetic_energy": "O 80%, V 19%", "motion": "stretches V–O"}, {"frequency_cm-1": 660, "symmetry": "Ag", "relative_intensity": null, "raman_active": true, "kinetic_energy": "O 69%, V 31%", "motion": "stretches V–O"}, {"frequency_cm-1": 687, "symmetry": "Au (∥ b)", "relative_intensity": 100, "raman_active": false, "kinetic_energy": "O 71%, V 29%", "motion": "stretches V–O"}, {"frequency_cm-1": 705, "symmetry": "Bu (⊥ b)", "relative_intensity": 100, "raman_active": false, "kinetic_energy": "O 75%, V 23%", "motion": "stretches V–O"}, {"frequency_cm-1": 767, "symmetry": "Bu (⊥ b)", "relative_intensity": 7, "raman_active": false, "kinetic_energy": "O 90%"}, {"frequency_cm-1": 777, "symmetry": "Ag", "relative_intensity": null, "raman_active": true, "kinetic_energy": "O 100%", "motion": "stretches V–O"}, {"frequency_cm-1": 781, "symmetry": "Au (∥ b)", "relative_intensity": 0, "raman_active": false, "kinetic_energy": "O 99%", "motion": "stretches V–O"}, {"frequency_cm-1": 820, "symmetry": "Bg", "relative_intensity": null, "raman_active": true, "kinetic_energy": "O 88%", "motion": "stretches V–O"}]}, "structure": {"cell": {"a": 6.817, "b": 9.485, "c": 7.347, "beta": 111.8}, "sites": [["Sr", "4e", 0, 0.332, 0.25], ["Sn", "4a", 0, 0, 0], ["V", "4e", 0, 0.6808, 0.25], ["O", "4e", 0, 0.0769, 0.25], ["O", "8f", 0.1003, 0.2029, 0.6107], ["O", "8f", 0.1787, 0.4372, 0.9215]], "relaxed_in": "r²SCAN+U (U = 1 eV on V)", "starting_structure": "a calculated one from the Alexandria database"}, "ground_state": {"method": "r²SCAN+U", "program": "dft", "energy_above_hull_meV_per_atom": 54, "magnetic_order": "antiferromagnetic"}, "notes_on_the_results": {"notes": ["The second strongest line, at 687 cm⁻¹, is 100% as strong as the strongest, so a small error could make them change places.", "The Born charges, as means over directions and each element's atoms, are 2.58 for Sr, 4.65 for Sn, 3.94 for V and −2.23 for O. A line's dipole needn't follow from the mean Born charges, since their principal values run from 3.63 to 5.56 for Sn and from −3.98 to −1.28 for O."]}, "run_times": {"this_property": ["r²SCAN+U finite-difference Γ-point phonons with their ground state (16 atoms, 96 k-points, spin-polarised): 15 min on 16 vCPUs (Intel Xeon).", "r²SCAN+U single point with Berry-phase polarisation, 28 runs (16 atoms, 245 k-points, spin-polarised): 17 s to 3.1 min each on 16 vCPUs, summing to 24 min.", "HSE06 single point (16 atoms, 45 k-points, spin-polarised): 6.8 min on 16 vCPUs (Intel Xeon).", "HSE06 DFPT permittivity and Born charges with their ground state (16 atoms, 45 k-points, further k-points of its own for the field's response, spin-polarised): 8.9 min on 32 vCPUs (AMD EPYC).", "Together these used 17 vCPU-hours."]}}